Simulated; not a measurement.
{"formula": "Ba2Sr", "space_group": "P-3m1", "property": "relaxed structure and formation energy", "method": {"name": "r²SCAN", "program": "dft", "known_error": "On alloys and other crystals with few anions or none in our tests, it missed measured formation enthalpies by 0.05 eV per atom and volumes by 1.5% on average. Its competing phases and elements may have used any of our builds. Put on one zero, their energies agreed within 0.13 meV per atom in nine of ten, but about one magnetic run in fifty ended in another state."}, "notes": ["A learned potential took the relaxation's first steps, and DFT finished it. No distortion of lower symmetry was looked for, except any that an order of spins or orbitals brings, so the crystal may be unstable against one.", "The hull is built from a list of measured and predicted phases of these elements, in the same method. Most of those were relaxed by a learned potential and then loosely by DFT, which in a few left the potential's cell as it was.", "The states at the Fermi level are averaged over about 0.1 eV.", "The formation energy is relative to bcc Ba and fcc Sr (ferromagnetic in r²SCAN, unlike the real metal; the moments lower that metal by about 8 meV per Sr atom)."], "caution": "Some of these results are doubtful; see the notes after them.", "values": {"formation_energy_eV_per_atom": -0.015, "energy_above_hull_meV_per_atom": 3, "cohesive_energy_eV_per_atom": 1.97, "band_gap_eV": 0.0, "states_at_fermi_level_per_eV_per_atom": 0.87, "unenhanced_sommerfeld_coefficient_mJ_per_K2_per_mol_of_atoms": 2.06, "density_g_per_cm3": 3.19, "volume_Å3_per_atom": 62.91, "magnetic_order": "antiferromagnetic", "kind_of_order_is_decided_in_this_method": true, "net_moment_μB_per_formula_unit": 0.0, "dimensions_of_bonding": 3, "is_polar": false, "nearest_neighbours_Å": {"Ba–Ba": 4.31, "Sr–Sr": 4.31}, "neighbours": {"Ba": "8 Ba (2 at 4.31, 3 at 4.34 and 3 at 5.03 Å) and 3 Sr at 4.36 Å [3 more Sr at 5.00 Å]", "Sr": "2 Sr at 4.31 Å and 6 Ba at 4.36 Å"}, "lowest_mixture_of_other_formulas": [{"formula": "Ba13Sr2", "space_group": "P-1", "share_of_atoms": 0.753, "formation_energy_eV_per_atom": -0.022, "structure_is_from": "Alexandria"}, {"formula": "BaSr17", "space_group": "C2/m", "share_of_atoms": 0.247, "formation_energy_eV_per_atom": -0.006, "structure_is_by_analogy": true}], "energy_above_that_mixture_meV_per_atom": 3}, "structure": {"cell": {"a": 7.115, "c": 4.305}, "sites": [["Ba", "2d", "1/3", "2/3", 0.337], ["Sr", "1a", 0, 0, 0]], "relaxed_in": "r²SCAN", "before_relaxation": {"source": "a calculated one from the Alexandria database", "space_group": "P-3m1", "cell": {"a": 6.967, "c": 4.259}, "sites": [["Ba", "2d", "1/3", "2/3", 0.3334], ["Sr", "1a", 0, 0, 0]]}}, "notes_on_the_results": {"notes": ["Another structure of this formula, one from OQMD in space group I4/mmm, lies 28 meV per atom above the crystal.", "DFT often gives a metal weak moments that the real one lacks, so this one's may not be real.", "In its magnetic order, a distortion strains the crystal by up to 1.4% and shifts atoms by up to 0.02 Å, which is averaged out in the structure that is given."]}, "run_times": {"relaxation_and_ground_state": ["The learned potential PET-MAD, first guess at the structure, which DFT may not use (3 atoms): 13 s on 4 vCPUs (AMD EPYC).", "r²SCAN single point, 7 runs: from 6 s (3 atoms, 200 k-points, light settings) to 35 s (6 atoms, 126 k-points, spin-polarised, light settings) on 4 vCPUs (AMD EPYC), summing to 2.0 min.", "r²SCAN single point, 2 runs (6 atoms, spin-polarised, light settings): 11 s (144 k-points) and 16 s (126 k-points) on 16 vCPUs (AMD EPYC).", "r²SCAN relaxation (3 atoms, 243 k-points, spin-polarised, 5 steps): 27 s on 4 vCPUs (AMD EPYC).", "r²SCAN relaxation, 3 runs (spin-polarised): from 23 s (6 atoms, 112 k-points, 6 steps) to 31 s (6 atoms, 240 k-points, 4 steps) on 16 vCPUs (AMD EPYC), summing to 78 s.", "r²SCAN single point with band energies (6 atoms, 240 k-points, bands at 190 k-points, spin-polarised): 40 s on 16 vCPUs (AMD EPYC).", "Together these used 49 vCPU-minutes."]}}